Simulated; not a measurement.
{"formula": "La2Pt3AgAs4", "space_group": "P-4m2", "property": "plasma frequency and Fermi velocity", "method": {"name": "r²SCAN", "program": "The DFT code and BoltzTraP2 26.3.1", "known_error": "In our tests on 28 metals, its plasma frequencies missed the measured ones by 13% in the median and were mostly too high, most of all in the magnets Fe and FeSn, at 1.7 and 2.6 times the measured."}, "notes": ["BoltzTraP2 interpolated the bands from 660 irreducible k-points. The sums over the Fermi surface are at 300 K, without spin–orbit coupling. The plasma frequency is Drude's, unscreened. All electrons are taken to have one mean free path λ, which isn't calculated. Correlations that make electrons heavier are left out."], "structure": {"cell": {"a": 4.516, "c": 9.903}, "sites": [["La", "2g", 0, 0.5, 0.2537], ["Pt", "1a", 0, 0, 0], ["Pt", "2g", 0, 0.5, 0.6121], ["Ag", "1b", 0.5, 0.5, 0], ["As", "1c", 0.5, 0.5, 0.5], ["As", "1d", 0, 0, 0.5], ["As", "2g", 0, 0.5, 0.8634]], "relaxed_in": "r²SCAN", "starting_structure": "a calculated one from the Alexandria database"}, "values": {"plasma_frequency_eV": 3.41, "rms_fermi_velocity_1e5_m_per_s": 5.8, "resistivity_times_mean_free_path_1e-16_ohm_m2": 26.3, "lowest_plasma_frequency_eV": 2.41, "highest_plasma_frequency_eV": 3.81, "resistivity_times_mean_free_path_along_best_axis_1e-16_ohm_m2": 21.0, "resistivity_times_mean_free_path_along_worst_axis_1e-16_ohm_m2": 52.5}, "ground_state": {"method": "r²SCAN", "program": "dft", "energy_above_hull_meV_per_atom": 110, "magnetic_order": "none"}, "notes_on_the_results": {"notes": ["The plasma frequency is 3.81 eV in the ab plane and 2.41 along c, with a root mean square of 3.41. On their own k-mesh, these sums have 0.27 states per eV and atom at the Fermi level.", "The resistivity times λ is 21.0 × 10⁻¹⁶ Ω m² in the ab plane and 52.5 along c, with a harmonic mean of 26.3."]}, "run_times": {"this_property": ["r²SCAN single point with band energies (10 atoms, 216 k-points, bands at 50 k-points): 45 s on 4 vCPUs (Intel Xeon).", "r²SCAN single point with band energies, 6 runs (10 atoms, 216 k-points): from 10 s (bands at 115 k-points) to 67 s (bands at 320 k-points) on 16 vCPUs, summing to 3.5 min.", "BoltzTraP2, band interpolation and Boltzmann transport, 4 runs (10 atoms, 6 bands): from 4 s (50 irreducible k-points) to 8 s (660 irreducible k-points) on 4 vCPUs, summing to 23 s.", "Together these used 60 vCPU-minutes."]}}